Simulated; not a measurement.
{"formula": "HoPdBi", "space_group": "F-43m", "property": "plasma frequency and Fermi velocity", "method": {"name": "r²SCAN", "program": "Our DFT code and BoltzTraP2 26.3.1", "known_error": "In our tests on 28 metals, its plasma frequencies missed the measured ones by 13% in the median and were mostly too high, most of all in the magnets Fe and FeSn, at 1.7 and 2.6 times the measured."}, "notes": ["The remaining notes are on the crystal's structure and ground state.", "Ho is calculated as trivalent, with its 4f electrons held in the core, so their moment and levels are left out. Its PAW file is pslibrary's, regenerated with an added f projector that was set by agreement with VASP.", "The ground state's values with spin–orbit coupling are our DFT code's without it, plus the changes that VASP finds in r²SCAN, since our DFT code can't add it with our PAW files that hold 4f electrons in the core."], "caution": "Some of these results are doubtful; see the notes after them.", "structure": {"cell": {"a": 6.65}, "sites": [["Ho", "4a", 0, 0, 0], ["Pd", "4c", 0.25, 0.25, 0.25], ["Bi", "4b", 0.5, 0.5, 0.5]], "relaxed_in": "r²SCAN", "starting_structure": "a calculated one from the Materials Project"}, "values": {"plasma_frequency_eV": null, "rms_fermi_velocity_1e5_m_per_s": null, "resistivity_times_mean_free_path_1e-16_ohm_m2": null}, "ground_state": {"method": "r²SCAN", "program": "our DFT code", "energy_above_hull_meV_per_atom": 0, "magnetic_order_without_4f_moments": "none"}, "notes_on_the_results": {"notes": ["The sums over the Fermi surface are at 300 K, without spin–orbit coupling. The plasma frequency is Drude's, unscreened. All electrons are taken to have one mean free path λ, which isn't calculated. Correlations that make electrons heavier are left out. The figures below failed a check, so they are only a guide, and aren't given as values.", "The plasma frequency is 0.13 eV in all directions. The root-mean-square velocity is 3.12 × 10⁵ m/s.", "The resistivity times λ is 11000 × 10⁻¹⁶ Ω m² in all directions. A product of over 999 isn't given as a value, since it is only rough, and the k-mesh's noise can make it far too low.", "With under 0.02 states per eV and atom at the Fermi level the sums are unsure, since the k-meshes may miss or misjudge such small pockets of carriers. The valence and conduction bands overlap by next to nothing, if at all, so the number of carriers depends strongly on the temperature.", "These figures aren't settled: between the two densest k-meshes that were used, the plasma frequency differs by 6%.", "A plasma frequency under 0.2 eV may be mostly the k-mesh's noise.", "These figures fail our check of the slopes at some points, where the interpolated ones are about 7% too steep.", "The remaining notes are on the crystal's structure and ground state.", "The ground state's bands, in r²SCAN, touch or overlap only slightly, and that functional can close a real gap."]}, "run_times": {"this_property": ["Our DFT code, r²SCAN single point with band energies, 10 runs (3 atoms, 9×9×9 k-mesh): from 7 s (bands at 45 k-points) to 18 s (bands at 320 k-points) on 4 vCPUs (AMD EPYC), summing to 2.0 min.", "Our DFT code, r²SCAN single point with band energies, 7 runs (3 atoms, 9×9×9 k-mesh): from 13 s (bands at 2,980 k-points) to 27 s (bands at 1,540 k-points) on 16 vCPUs, summing to 2.1 min.", "BoltzTraP2, band interpolation and Boltzmann transport, 5 runs (3 atoms, 4 bands): from 4 s (45 irreducible k-points) to 36 s (1,540 irreducible k-points) on 4 vCPUs (AMD EPYC), summing to 57 s.", "BoltzTraP2, band interpolation and Boltzmann transport, 2 runs (3 atoms, 4 bands): 3.7 min (4,285 irreducible k-points) and 27 min (11,921 irreducible k-points) on 32 vCPUs (AMD EPYC).", "Together these used 17 vCPU-hours."]}}